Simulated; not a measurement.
{"formula": "BiPtF7", "space_group": "P2_1/c", "property": "refractive index and optical absorption", "method": {"name": "r²SCAN by independent particles, moved to HSE06's gap, without excitons, local fields, phonons or spin–orbit coupling", "program": "dft", "known_error": "In our tests on 54 crystals with direct gaps over 1.2 eV, it missed the refractive index measured below the gap by 3% on average, while Abbe numbers were about a quarter too high, and absorption near the edge was often only half the measured."}, "notes": ["If p, d or f levels of Bi and Pt form a band edge, spin–orbit coupling mixes them, which can brighten a weak or forbidden transition, though not one that parity forbids.", "If this gap lies between the filled and the empty d levels of Pt, excitations within that shell can absorb light far below it.", "The onsets share the error of HSE06's gap. We have no test on such crystals, and in our tests on nine compounds of Pd, Pt or Ir without moments, none an oxide, fluoride or chloride, HSE06 missed the measured gap by 0.3 eV on average, either way.", "The remaining notes are on the crystal's structure and ground state.", "Without spin–orbit coupling, the gap in r²SCAN of a compound of Pb, Bi or Po can be far wider than the real one, as it is in PbTe and Bi₂Te₃.", "With spin–orbit coupling a gap in r²SCAN is usually too narrow, so it needn't be nearer the real one than the gap without."], "caution": "Some of these results are doubtful; see the notes after them.", "values": {"refractive_index_at_long_wavelengths": 1.78, "electronic_permittivity": 3.16, "refractive_index_at_589_nm": 1.82, "refractive_index_at_589_nm_by_polarisation": {"along b": 1.79, "at 17° from a": 1.82, "at 45° from c": 1.83}, "birefringence_at_long_wavelengths": 0.032, "birefringence_at_589_nm": 0.039, "abbe_number": 27, "onset_of_direct_absorption_at_1_per_μm_eV": 4.31, "onset_above_band_gap_eV": 0.16, "onset_of_direct_absorption_at_10_per_μm_eV": 4.47, "direct_absorption_at_589_nm_per_μm": 0, "efficiency_of_an_ideal_solar_cell_0.5_μm_thick_by_direct_absorption_percent": 0.0}, "structure": {"cell": {"a": 9.082, "b": 5.483, "c": 12.167, "beta": 118.34}, "sites": [["Bi", "4e", 0.1864, 0.2359, 0.262], ["Pt", "4e", 0.269, 0.7417, 0.0395], ["F", "4e", 0.0247, 0.7482, 0.9482], ["F", "4e", 0.0312, 0.6039, 0.7293], ["F", "4e", 0.2542, 0.5689, 0.1733], ["F", "4e", 0.2755, 0.0415, 0.1258], ["F", "4e", 0.2686, 0.0664, 0.4591], ["F", "4e", 0.2902, 0.5791, 0.4099], ["F", "4e", 0.4899, 0.2241, 0.3661]], "relaxed_in": "r²SCAN", "starting_structure": "a guess, made by putting other elements into another crystal's structure, and relaxing or resizing it with learned potentials"}, "ground_state": {"method": "r²SCAN", "program": "dft", "energy_above_hull_meV_per_atom": 0, "magnetic_order": "none"}, "notes_on_the_results": {"notes": ["Every transition is moved up by 1.54 eV, which makes the least direct gap 4.22 eV, as in HSE06. The band gap in HSE06 is 4.15 eV, and without phonons nothing is absorbed between the two.", "The transition across r²SCAN's least direct gap, at Γ, is forbidden or nearly so: its Kane energy 2|p|²/m is under 0.01 eV. The first transition at that point whose mean Kane energy is 1 eV or more lies 0.84 eV higher.", "The polarisations' onsets lie close together: their spread, from where one reaches 1 per μm to where all do, is 0.05 eV.", "Up to 11 eV, the mean ε₂, smoothed by 0.1 eV, has peaks of 1.4 at 4.7 eV, 2.5 at 6.3 eV, 3.0 at 7.4 eV and 5.6 at 8.8 eV.", "Spin–orbit coupling, which is left out, narrows the least direct gap by 0.41 eV, and may move the onsets by as much.", "The remaining notes are on the crystal's structure and ground state.", "The ground state's band edges weren't searched for again with spin–orbit coupling, so its gap with that may be too wide."]}, "run_times": {"this_property": ["HSE06 single point with band energies (36 atoms, 30 k-points, bands at 6 k-points): 45 s on 32 vCPUs (AMD EPYC).", "r²SCAN single point with independent-particle optics (36 atoms, 36 k-points, 18-point k-mesh for the optics, 296 bands, k·p interpolation between the k-points): 56 s on 16 vCPUs (AMD EPYC).", "r²SCAN single point with independent-particle optics (36 atoms, 36 k-points, 1 k-point for the optics, 78 empty bands): 23 s on 16 vCPUs (AMD EPYC).", "Together these used 45 vCPU-minutes."]}}